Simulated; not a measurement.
{"formula": "HfTiRu", "space_group": "Imma", "property": "optical response and colour of a metal", "method": {"name": "r²SCAN", "program": "dft", "known_error": "In our tests on 21 metals, its reflectance near 633 nm missed the measured one by 4 percentage points in the median, but by 19 to 28 in copper, TiN and AuAl₂, and in an earlier test by 38 in VN."}, "notes": ["The spectrum is that of independent particles, without local fields or spin–orbit coupling. The free electrons' damping isn't calculated, but taken as 0.1 eV. The transitions between bands are smeared by 0.1 eV, and their lifetimes, which would smooth peaks and dips, are left out.", "A reflectance is a flat surface's at normal incidence, and the colour is that of its mirror reflection in daylight. They and ε are means over polarisations. The film is free-standing and has that mean ε, and the sunlight is AM1.5G. The sphere is far smaller than the wavelength, and a value for a range is a mean over photon energy.", "The lowest plasmon is taken as the first energy at which ε₁ rises through zero with an ε₂ under 2, or under 5 if that zero is sharp. The strongest peak of energy loss can lie far higher. Over 8 eV ε₁ often grazes zero, so the plasmon can be many eV wide, and another zero could have counted. Its energy hasn't been tested against measurement."], "structure": {"cell": {"a": 5.421, "b": 5.427, "c": 6.972}, "sites": [["Hf", "4e", 0, 0.25, 0.6344], ["Ti", "4c", 0.25, 0.25, 0.25], ["Ru", "4a", 0, 0, 0]], "relaxed_in": "r²SCAN", "starting_structure": "a calculated one from the Alexandria database"}, "values": {"unscreened_plasma_energy_of_free_electrons_eV": 3.05, "least_unscreened_plasma_energy_over_polarisations_eV": 2.73, "polarisation_of_plasmon_and_onset": "along b", "lowest_plasmon_eV": 16.08, "interband_onset_eV": null, "reflectance_percent": {"450 nm": 54, "550 nm": 56, "633 nm": 58, "650 nm": 58}, "permittivity_at_633_nm": {"ε1": 2.2, "ε2": 27}, "interband_ε2": {"0.5 eV": 60, "0.75 eV": 62, "1 eV": 53, "1.25 eV": 43, "1.5 eV": 34, "2 eV": 27, "3 eV": 22, "5 eV": 11}, "colour_CIELAB": {"L*": 80, "a*": 0, "b*": 2, "C*": 2}, "sunlight_absorbed_by_an_opaque_piece_percent": 39, "daylight_through_a_10_nm_film_percent": 17, "width_of_hyperbolic_range_eV": 0.0, "absorption_of_a_small_sphere_in_water_um2_per_um3": {"400 to 700 nm": 11, "700 to 1350 nm": 3.7}, "mean_interband_ε2_from_800_to_2500_nm": 51}, "ground_state": {"method": "r²SCAN", "program": "dft", "energy_above_hull_meV_per_atom": 69, "magnetic_order": "none"}, "notes_on_the_results": {"notes": ["The free electrons' plasma energy is 3.05 eV (2.7 along a, 3.4 along b and 3.0 along c). The plasmon is given for light polarised along b, where the crystal conducts best. That polarisation's ε₁ first rises through zero at 0.52 eV, but with an ε₂ of 90 that is too damped to count as a plasmon. The lowest zero that is sharp, or has little loss, is the plasmon at 16.08 eV.", "For light polarised along b, the ε₂ of the transitions between bands is already over 1 at 0.3 eV, the lowest energy that is looked at, so no onset is given. A clear window, in which it stays under 1 just above the plasmon, is looked for only where the plasmon lies under 5 eV.", "At 633 nm, by axis, ε is 7.3 + 25i along a, −5.7 + 19i along b and 4.9 + 36i along c. Depending on the polarisation, it reflects 53% along a, 59% along b and 61% along c, a contrast of 8 points.", "The absorption of a small sphere of it in water has no strong, clear peak between 0.5 and 5 eV, but rises to 50 μm² per μm³ by 5 eV. The sphere's plasmon needs ε₁ near −3.5 and a small ε₂.", "From 0.92 eV to 2.74 eV, ε₁ is negative for one polarisation and positive for another, and that is the widest of several such stretches. But to count as hyperbolic it has to be larger in size than ε₂ in both, and no such range is 0.05 eV wide. Within that stretch it comes nearest at 1.95 eV, where ε is 7.3 + 24i along a, −5.9 + 20i along b and 5.2 + 36i along c."]}, "run_times": {"this_property": ["r²SCAN single point with independent-particle optics (6 atoms, 576 k-points, 288-point k-mesh for the optics, 117 bands, k·p interpolation between the k-points): 94 s on 4 vCPUs (Intel Xeon)."]}}